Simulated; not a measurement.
{"formula": "SrLaIr2Ge4", "space_group": "Amm2", "property": "relaxed structure and formation energy", "method": {"name": "r²SCAN", "program": "dft", "known_error": "On alloys and other crystals with few anions or none in our tests, it missed measured formation enthalpies by 0.05 eV per atom and volumes by 1.5% on average. Its competing phases and elements may have used any of our builds. Put on one zero, their energies agreed within 0.13 meV per atom in nine of ten, but about one magnetic run in fifty ended in another state."}, "notes": ["A learned potential took the relaxation's first steps, and DFT finished it. No distortion of lower symmetry was looked for, except any that an order of spins or orbitals brings, so the crystal may be unstable against one.", "The values with spin–orbit coupling rest on a further run, with no atom moved. All the others leave it out.", "The hull is built from a list of measured and predicted phases of these elements, in the same method. Most of those were relaxed by a learned potential and then loosely by DFT, which in a few left the potential's cell as it was.", "In our tests the cohesive energies of 22 transition metals missed by 0.4 eV per atom on average, and a compound carries its elements' errors in proportion.", "The states at the Fermi level are averaged over about 0.1 eV.", "A label such as Ir1 counts that element's sites, in the structure's order.", "Our list of phases has no other structure of this formula, so none was compared."], "structure": {"cell": {"a": 4.359, "b": 4.468, "c": 17.302}, "sites": [["Sr", "2a", 0, 0, 0], ["La", "2b", 0.5, 0, 0.2152], ["Ir", "2a", 0, 0, 0.7866], ["Ir", "2b", 0.5, 0, 0.4247], ["Ge", "2a", 0, 0, 0.3546], ["Ge", "2a", 0, 0, 0.6481], ["Ge", "2b", 0.5, 0, 0.5654], ["Ge", "2b", 0.5, 0, 0.8563]], "relaxed_in": "r²SCAN", "before_relaxation": {"source": "a calculated one from the Open Quantum Materials Database", "space_group": "Amm2", "cell": {"a": 4.403, "b": 4.455, "c": 17.486}, "sites": [["Sr", "2a", 0, 0, 0], ["La", "2b", 0.5, 0, 0.2174], ["Ir", "2a", 0, 0, 0.7873], ["Ir", "2b", 0.5, 0, 0.4278], ["Ge", "2a", 0, 0, 0.3577], ["Ge", "2a", 0, 0, 0.6488], ["Ge", "2b", 0.5, 0, 0.5682], ["Ge", "2b", 0.5, 0, 0.8574]]}}, "values": {"formation_energy_eV_per_atom": -0.771, "energy_above_hull_meV_per_atom": 11, "cohesive_energy_eV_per_atom": 5.21, "band_gap_eV": 0.0, "states_at_fermi_level_per_eV_per_atom": 0.45, "unenhanced_sommerfeld_coefficient_mJ_per_K2_per_mol_of_atoms": 1.07, "density_g_per_cm3": 8.88, "volume_Å3_per_atom": 21.06, "magnetic_order": "none", "formation_energy_with_spin_orbit_eV_per_atom": -0.765, "band_gap_with_spin_orbit_eV": 0.0, "states_at_fermi_level_with_spin_orbit_per_eV_per_atom": 0.46, "dimensions_of_bonding": 3, "is_polar": true, "nearest_neighbours_Å": {"Ir–Ge": 2.4, "La–Ge": 3.25, "Sr–Ge": 3.31}, "neighbours": {"Sr": "10 Ge at 3.31 to 3.40 Å and 4 Ir at 3.38 Å", "La": "10 Ge at 3.25 to 3.42 Å and 4 Ir at 3.36 Å", "Ir1": "5 Ge (1 at 2.40, 2 at 2.49 and 2 at 2.53 Å) and 4 La at 3.36 Å", "Ir2": "5 Ge (1 at 2.44, 2 at 2.49 and 2 at 2.53 Å) and 4 Sr at 3.38 Å", "Ge1 and Ge4": "4 Ir at 2.49 to 2.53 Å, 4 Ge at 3.12 Å, 2 La at 3.25 to 3.31 Å and 2 Sr at 3.31 to 3.36 Å", "Ge2": "1 Ir at 2.40 Å, 2 Ge at 2.61 Å, 4 La at 3.33 Å and 2 Sr at 3.40 Å", "Ge3": "1 Ir at 2.44 Å, 2 Ge at 2.61 Å, 4 Sr at 3.32 Å and 2 La at 3.42 Å"}, "shortest_distances_of_other_pairs_Å": {"Ir–Ir": 3.93}, "lowest_mixture_of_other_formulas": [{"formula": "LaIrGe3", "space_group": "I4mm", "share_of_atoms": 0.312, "formation_energy_eV_per_atom": -0.774, "structure_is_from": "the Materials Project"}, {"formula": "SrIr2Ge2", "space_group": "I4/mmm", "share_of_atoms": 0.312, "formation_energy_eV_per_atom": -0.721, "structure_is_from": "the Materials Project"}, {"formula": "LaIrGe2", "space_group": "Cmcm", "share_of_atoms": 0.25, "formation_energy_eV_per_atom": -0.896, "structure_is_by_analogy": true}, {"formula": "SrGe", "space_group": "Cmcm", "share_of_atoms": 0.125, "formation_energy_eV_per_atom": -0.721, "structure_is_from": "the Materials Project"}], "energy_above_that_mixture_meV_per_atom": 11}, "notes_on_the_results": {"notes": ["The formation energy is relative to fcc Sr (ferromagnetic in r²SCAN, unlike the real metal; the moments lower that metal by about 8 meV per Sr atom), double hcp La, fcc Ir and diamond Ge.", "No lower state came from starting with parallel or opposed spins."]}, "run_times": {"relaxation_and_ground_state": ["The learned potential PET-MAD, first guess at the structure, which DFT may not use (8 atoms): 13 s on 4 vCPUs (AMD EPYC).", "r²SCAN single point, 9 runs (8 atoms): from 13 s (216 k-points, light settings) to 29 s (512 k-points) on 4 vCPUs (AMD EPYC), summing to 3.0 min.", "r²SCAN single point, 4 runs (16 atoms, spin-polarised, light settings): from 13 s to 20 s (both of those: 98 k-points) on 16 vCPUs (AMD EPYC), summing to 69 s.", "r²SCAN relaxation (8 atoms, 280 k-points, 5 steps): 13 s on 16 vCPUs (AMD EPYC).", "r²SCAN single point with band energies (8 atoms, 270 k-points, bands at 238 k-points): 12 s on 16 vCPUs (AMD EPYC).", "r²SCAN single point with density of states (8 atoms, 140 k-points, 1,120-point k-mesh for the density of states): 13 s on 16 vCPUs (AMD EPYC).", "r²SCAN+SOC single point with density of states (8 atoms, 140 k-points, 1,120-point k-mesh for the density of states): 42 s on 16 vCPUs (AMD EPYC).", "Together these used 53 vCPU-minutes."]}}